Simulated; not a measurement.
{"formula": "ZrS3", "space_group": "P2_1/m", "property": "relaxed structure and ground state", "method": {"name": "optB88-vdW", "program": "VASP 6.6.1", "in_general": "The crystal is relaxed with density functional theory in VASP, a plane-wave PAW code, using optB88-vdW, a nonlocal van der Waals functional, with spin. DFT starts from a learned potential's guess (PET-MAD or PET-OMat) where that lies near the starting structure, and from the starting structure too where the guess goes far. A few collinear magnetic orders are tried wherever a moment survives, and the relaxation keeps the starting symmetry unless such an order lowers it. All this is at 0 K, for perfectly ordered crystals, without zero-point energy, spin–orbit coupling or a Hubbard U. VASP gives the energies, forces and stresses, and our own optimiser moves the atoms and the cell, with the stress corrected for the finite cutoff."}, "structure": {"cell": {"a": 5.168, "b": 3.646, "c": 9.055, "beta": 97.05}, "sites": [["Zr", "2e", 0.2168, 0.25, 0.3452], ["S", "2e", 0.0267, 0.25, 0.828], ["S", "2e", 0.6214, 0.25, 0.8321], ["S", "2e", 0.738, 0.25, 0.4456]], "relaxed_in": "optB88-vdW", "starting_structure": "a calculated one from the Materials Project", "before_relaxation": {"space_group": "P2_1/m", "cell": {"a": 5.178, "b": 3.652, "c": 9.198, "beta": 97.42}, "sites": [["Zr", "2e", 0.2152, 0.25, 0.3482], ["S", "2e", 0.0234, 0.25, 0.8238], ["S", "2e", 0.6257, 0.25, 0.8241], ["S", "2e", 0.7379, 0.25, 0.4472]]}}, "values": {"volume_Å3_per_atom": 21.16, "density_g_per_cm3": 3.68, "formation_energy_eV_per_atom": -1.353, "band_gap_eV": 1.15, "least_direct_gap_eV": 1.26, "magnetic_order": "none"}, "notes_on_the_results": {"notes": ["Relaxed ZrS₃: space group P2_1/m, 8 atoms in the primitive cell, 21.16 Å³ per atom, 3.68 g/cm³", "Neighbours: Zr has 8 S at 2.62 to 2.74 Å. S1 has 1 S at 2.10 Å and 2 Zr at 2.62 Å. S2 has 1 S at 2.10 Å and 2 Zr at 2.63 Å. S3 has 4 Zr (2 at 2.62, 1 at 2.73 and 1 at 2.74 Å). The shortest Zr–Zr distance is 3.65 Å.", "The strongest bonds, judged by their lengths, form layers, and the shortest contact between those is S–S at 3.65 Å.", "Formation energy: −1.353 eV per atom, from hcp Zr (space group P6_3/mmc) and orthorhombic S₈ (space group Fddd).", "Magnetism: no moments survive from a start with parallel spins.", "Band gap (optB88-vdW): 1.15 eV, indirect, from a point near k = (0.2, 0, 0) to the zone-boundary point k = (0, 0, 0.5). The least direct gap is 1.26 eV, at the zone-boundary point k = (0, 0, 0.5). Here k is in the reciprocal axes of the conventional cell."]}, "run_times": {"this_calculation": ["VASP, optB88-vdW single point (8 atoms, 32 k-points, spin-polarised, light settings): 28 s on 16 vCPUs (AMD EPYC).", "The learned potential PET-OMat, finite-difference Hessian to precondition DFT's relaxation, 2 runs (8 atoms): 9 to 10 s each on 4 vCPUs (AMD EPYC).", "VASP, optB88-vdW relaxation, 2 runs (8 atoms): 2.7 min (120 k-points, 3 steps) and 3.0 min (32 k-points, 6 steps) on 16 vCPUs (Intel Xeon).", "VASP, optB88-vdW single point with band energies (8 atoms, 60 k-points, bands at 181 k-points): 79 s on 16 vCPUs (AMD EPYC).", "Together these used 2.0 vCPU-hours."]}}